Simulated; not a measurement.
{"material": "amorphous Ge₃₈Si₂₇Te₃₅", "nominal_atomic_percent": {"Ge": 38.0, "Si": 27.0, "Te": 35.0}, "how_its_cells_were_made": "A learned potential (a NEP) cooled 6 melts of about 100 atoms (starting temperature 1200 K) at 0.7 K/ps, under 0.3 GPa, and another, PET-MAD, annealed them. VASP, in r²SCAN+rVV10 without spin, then relaxed each glass's atoms and volume at 0 K. The melts were cooled under a load, which was chosen to bring six trial glasses near their measured densities. So fast a quench leaves more disorder than a real glass has, and the composition may really crystallise or unmix.", "cell": "Number 1 of 6. One cell's values scatter about the glass's.", "atoms_in_the_cell": {"Ge": 38, "Si": 27, "Te": 35}, "structure": {"method": "A learned potential's quench, last relaxed in r²SCAN+rVV10 by our DFT code.", "cubic_cell_side_angstrom": 14.143, "positions_angstrom": {"Ge": [[7.85, 13.6, 10.73], [13.6, 8.54, 2.47], [5.46, 6.18, 11.59], [3.6, 8.63, 3.53], [2.07, 4.97, 7.6], [2.05, 9.89, 4.91], [1.85, 12.85, 2.85], [8.92, 8.0, 5.48], [3.59, 4.39, 4.17], [8.78, 12.95, 0.79], [1.29, 4.6, 11.75], [6.12, 10.56, 13.13], [3.98, 11.08, 11.88], [13.27, 3.39, 11.44], [12.35, 3.58, 2.08], [13.86, 10.26, 4.2], [2.11, 9.49, 7.32], [2.11, 1.04, 2.38], [1.95, 2.44, 4.4], [3.63, 7.39, 10.31], [11.24, 7.48, 4.57], [11.56, 7.85, 1.26], [5.85, 1.21, 8.14], [2.88, 3.74, 13.56], [10.57, 0.82, 8.59], [7.56, 6.98, 7.28], [14.07, 7.64, 9.74], [11.65, 8.19, 12.93], [5.55, 12.91, 2.67], [5.21, 7.13, 6.66], [3.95, 11.99, 9.54], [12.61, 13.47, 1.32], [13.63, 12.63, 3.45], [0.25, 6.17, 6.21], [1.48, 13.29, 6.49], [3.44, 6.09, 0.46], [13.43, 9.96, 13.03], [11.9, 6.95, 10.66]], "Si": [[2.8, 12.11, 4.87], [12.35, 12.09, 13.49], [0.07, 8.27, 7.42], [5.08, 12.47, 5.06], [5.53, 8.69, 4.89], [3.04, 6.35, 2.84], [10.58, 1.37, 13.0], [0.58, 9.57, 11.02], [2.07, 7.87, 13.75], [6.13, 10.66, 6.15], [0.84, 9.51, 0.71], [6.01, 3.41, 7.02], [10.24, 11.22, 0.04], [2.72, 9.03, 11.78], [11.91, 13.84, 11.95], [5.33, 3.29, 2.95], [4.1, 8.5, 8.26], [13.49, 13.95, 5.47], [1.9, 11.74, 8.27], [10.45, 0.51, 1.04], [1.72, 6.01, 9.8], [4.9, 0.41, 6.11], [2.71, 1.2, 6.3], [4.22, 4.97, 6.43], [5.4, 10.43, 8.4], [2.28, 11.37, 1.04], [8.18, 7.91, 9.43]], "Te": [[7.07, 4.31, 1.72], [10.57, 8.49, 9.02], [10.48, 12.69, 10.21], [13.78, 0.9, 10.74], [5.7, 7.25, 13.94], [11.54, 3.71, 13.49], [10.2, 2.12, 2.86], [11.6, 4.49, 9.76], [9.27, 9.38, 12.8], [7.2, 10.2, 10.16], [10.64, 10.13, 2.3], [10.33, 5.88, 2.35], [11.15, 13.63, 6.21], [8.04, 6.09, 11.12], [0.54, 6.21, 3.4], [4.42, 1.6, 1.31], [6.55, 1.97, 4.89], [8.06, 12.55, 3.24], [6.69, 13.23, 13.43], [0.07, 1.44, 0.77], [2.42, 12.81, 13.14], [8.66, 10.52, 6.3], [4.63, 0.3, 10.28], [4.6, 10.39, 1.66], [8.07, 14.03, 7.8], [2.08, 2.5, 8.39], [14.05, 11.65, 9.77], [12.5, 9.85, 6.38], [8.25, 4.47, 7.36], [11.89, 5.45, 6.18], [7.34, 7.87, 3.41], [4.98, 3.66, 11.92], [13.57, 2.31, 5.03], [0.06, 6.34, 13.32], [8.68, 1.96, 11.47]]}}, "density": {"method": "The volume that VASP's r²SCAN+rVV10 gave after the learned potential's quench.", "known_error": "It was about 4% under the measured density in 32 chalcogenide glasses and films.", "g_per_cm3": 4.69}, "thermal_conductivity": {"method": "Calculated by the harmonic theory of Allen and Feldman, in r²SCAN+rVV10 without spin, by our plane-wave PAW DFT code. That relaxed the cell's atoms again at its volume, to 0.003 eV/Å, and found its force constants by perturbation theory, at 300 eV and Γ. They were interpolated to 4×4×4 wavevectors. The long-ranged forces of the Born charges are left out in this cell, where the filled and empty levels at that k-point, which may be a defect's, lie within 0.5 eV, and the levels there are smeared by 0.05 eV. A mode's diffusivity sums its couplings to the others by the heat flux, and we gave that sum's delta function a Gaussian's standard deviation of 0.48 meV, which is four spacings of the lower half of the modes. The modes have Bose–Einstein statistics, and the structure is frozen at every temperature. Anharmonicity, the long free paths of sound waves, any electrons' heat and a film's interfaces are left out.", "known_error": "It usually reads low, and it failed its check on changes. For about 35 chalcogenide glasses and films at room temperature, it gave a median of about 0.75 of the measured value, and 0.6 to 1.15 for eight in ten. Most bulk selenides read about 0.7, as did Ge₂Sb₂Te₅, the best-measured film, while one laboratory's films and two Te-rich glasses mostly read high. It followed the changes among bulk Ge–Ga–Se glasses, but among like tellurides it did worse than assuming none. Other temperatures are unchecked, and many such glasses soften or crystallise below 600 K.", "at_300_k_w_per_m_k": 0.173, "along_x_y_and_z_at_300_k_w_per_m_k": [0.157, 0.179, 0.185], "by_temperature_w_per_m_k": {"100 K": 0.152, "150 K": 0.164, "200 K": 0.169, "250 K": 0.172, "300 K": 0.173, "400 K": 0.175, "500 K": 0.176, "600 K": 0.176}}, "run_times": ["r²SCAN+rVV10 relaxation, perturbation theory and Allen–Feldman sums in our DFT code (100 atoms): 700 s on 16 vCPUs (AMD EPYC)."]}